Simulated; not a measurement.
{"formula": "Ca5V3O12(O2)", "space_group": "P6_3/m", "property": "orbital make-up of the electronic states", "method": {"name": "r²SCAN, with Löwdin's projections of the states", "program": "our DFT code", "known_error": "In our tests on 61 crystals, our DFT code and VASP agreed within 0.05 eV on a centre and 1 point on a share nine times in ten, but another choice of orbitals often changes a share by 10 to 60% of itself, and typically moves a centre by 0.1 eV, or by 0.3 for an early metal's d and 0.7 for a metal's p."}, "notes": ["Our DFT code projects the states on free atoms' orbitals, made orthogonal by Löwdin's method, and our own script averages over energy, so counts and shares are approximate.", "A shell's centre is the mean energy of the middle 80% of its filled states, over all its element's atoms, and its marks are the means around their 10% and 90% points. Its count includes its share of the bonds, so a formally empty shell has one too.", "What a shell has below the lowest energy that is counted, as in the 2s bands of N, O and F, is left out, so its count can be short.", "Energies are from the Fermi level, and states are counted down to −12 eV. A shell may have gaps between its marks, so its centre is a mean and needn't be a level. Weight in a distant band can pull a mark far out, and the centre too.", "Densities of states are of both spins, and are converged to about 5%, except beside narrow peaks and in dips. Those at the Fermi level are averaged over about 0.1 eV, so beside a steep edge they take in its tail.", "The rest of the states lies in shells that aren't named, such as most elements' outer s, or in no orbital, as between the atoms. Most metals' empty p shells aren't projected on, so their neighbours' counts and shares take in part of that weight.", "The empty d shell of Ca is projected on for the shares, and not for the counts.", "The d shell of Ca is wide enough to take in part of the neighbours' states, so its weight at the Fermi level can be too high.", "The remaining notes are on the crystal's structure and ground state.", "r²SCAN can give a metal moments that are too large, or that the real one lacks, and can choose the wrong order."], "caution": "The crystal's structure or ground state is in some doubt; see the notes after the results.", "values": {"filled_shells": {"V 3d": {"electrons_per_atom": 3.0, "centre_eV": -4.46, "lower_mark_eV": -5.0, "upper_mark_eV": -3.6}, "O 2p": {"electrons_per_atom": 4.9, "centre_eV": -3.44, "lower_mark_eV": -5.4, "upper_mark_eV": -2.0}}, "states_at_the_fermi_level_per_eV_per_atom": 0.05, "mean_states_per_eV_per_atom_in_ranges_from_the_fermi_level": {"−1.5 to 0 eV": 0.064, "−0.3 to 0 eV": 0.044, "0 to 0.3 eV": 0.044, "0 to 1.5 eV": 0.03}, "shares_at_the_fermi_level_percent": {"O 2p": 93, "Ca 3d": 5, "the rest": 2}, "states_at_the_fermi_level_per_eV_per_atom_of_its_element": {"Ca 3d": 0.01, "V 3d": 0.001, "O 2p": 0.073}}, "structure": {"cell": {"a": 9.866, "c": 6.912}, "sites": [["Ca", "4f", "1/3", "2/3", 0.0026], ["Ca", "6h", 0.2527, 0.0149, 0.25], ["V", "6h", 0.4058, 0.3754, 0.25], ["O", "4e", 0, 0, 0.095], ["O", "6h", 0.1651, 0.6635, 0.25], ["O", "6h", 0.5287, 0.1366, 0.25], ["O", "12i", 0.0883, 0.3421, 0.5548]], "relaxed_in": "r²SCAN", "starting_structure": "a guess, made by putting other elements into another crystal's structure, and relaxing or resizing it with learned potentials"}, "ground_state": {"method": "r²SCAN", "program": "our DFT code", "energy_above_hull_meV_per_atom": 0, "magnetic_order": "ferromagnetic", "kind_of_order_is_decided_in_this_method": false}, "notes_on_the_results": {"notes": ["Within 1.5 eV of the Fermi level the density of states, per eV and atom and averaged over about 0.1 eV, is highest (0.11) at −0.95 eV. Within 1.5 eV of the Fermi level it is lowest (0.000) at the upper end of that range.", "The remaining notes are on the crystal's structure and ground state.", "The magnetic order is undecided, since the lowest states are too close to rank with confidence.", "The crystal's O₂ or O₃ groups have unpaired electrons, which r²SCAN spreads into a band. The superoxides of K, Rb and Cs are really insulators (Kováčik et al., 2012, arXiv:1206.1423), and this crystal may well be one too."]}, "run_times": {"this_property": ["Our DFT code, r²SCAN single point with density of states, 2 runs (44 atoms, 80 k-points, 640-point k-mesh for the density of states, spin-polarised): 2.5 to 2.8 min each on 16 vCPUs (AMD EPYC).", "Of these, the runs added for the analysis of the shells (methods run: r²SCAN) used 45 vCPU-minutes.", "Of these, the runs added for the analysis of the Fermi level (methods run: r²SCAN) used 40 vCPU-minutes.", "A calculation may also rest on runs that weren't added for it."]}}